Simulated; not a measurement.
{"formula": "V3Se4", "space_group": "C2/m", "property": "plasma frequency and Fermi velocity", "method": {"name": "r²SCAN", "program": "The DFT code and BoltzTraP2 26.3.1", "known_error": "In our tests on 28 metals, its plasma frequencies missed the measured ones by 13% in the median and were mostly too high, most of all in the magnets Fe and FeSn, at 1.7 and 2.6 times the measured."}, "notes": ["These are the figures of the magnetic order that is given, and can change much with that order.", "The remaining notes are on the crystal's structure and ground state.", "r²SCAN can give a metal moments that are too large, or that the real one lacks, and can choose the wrong order.", "r²SCAN's large moments on V made several metals' volumes over 5% too large in our tests."], "caution": "Some of these results are doubtful; see the notes after them.", "values": {"plasma_frequency_eV": null, "rms_fermi_velocity_1e5_m_per_s": null, "resistivity_times_mean_free_path_1e-16_ohm_m2": null}, "structure": {"cell": {"a": 13.31, "b": 3.6, "c": 6.352, "beta": 116.9}, "sites": [["V", "2a", 0, 0, 0], ["V", "4i", 0.2569, 0, 0.2913], ["Se", "4i", 0.1147, 0, 0.448], ["Se", "4i", 0.3647, 0, 0.0259]], "relaxed_in": "r²SCAN", "starting_structure": "a measured one from the Crystallography Open Database"}, "ground_state": {"method": "r²SCAN", "program": "dft", "energy_above_hull_meV_per_atom": 0, "magnetic_order": "antiferromagnetic"}, "notes_on_the_results": {"notes": ["BoltzTraP2 interpolated the bands from 1145 irreducible k-points. The sums over the Fermi surface are at 300 K, without spin–orbit coupling, averaged over magnetic domains. The plasma frequency is Drude's, unscreened. All electrons are taken to have one mean free path λ, which isn't calculated. Correlations that make electrons heavier are left out. The figures below failed a check, so they are only a guide, and aren't given as values.", "The plasma frequency is 0.92 eV at 26° from the normal to the ab plane, 0.46 along b and 0.36 at 26° from a, with a root mean square of 0.63. The root-mean-square velocity is 1.81 × 10⁵ m/s.", "The resistivity times λ is 123 × 10⁻¹⁶ Ω m² at 25° from the normal to the ab plane, 425 along b and 538 at 25° from a, with a harmonic mean of 244.", "These figures fail our check of the slopes at some points, where the interpolated ones are about 6% too shallow.", "The remaining notes are on the crystal's structure and ground state.", "Its volume ends 6% larger than in the measured structure from which it began, which is beyond the usual error.", "In its magnetic order, a distortion strains the crystal by up to 1.1% and shifts atoms by up to 0.04 Å, which is averaged out in the structure that is given.", "The ground state's bands, in r²SCAN, touch or overlap only slightly, and that functional can close a real gap."]}, "run_times": {"this_property": ["r²SCAN single point with band energies, 6 runs (14 atoms, 480 k-points, spin-polarised): from 84 s (bands at 452 k-points) to 3.5 min (bands at 572 k-points) on 16 vCPUs, summing to 15 min.", "BoltzTraP2, band interpolation and Boltzmann transport, 3 runs (14 atoms, 8 bands): from 4 s (170 irreducible k-points) to 8 s (1,145 irreducible k-points) on 4 vCPUs (AMD EPYC), summing to 17 s.", "Together these used 3.9 vCPU-hours."]}}